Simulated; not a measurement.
{"material": "amorphous SiO₂/largely crystalline HfO₂ with an oxide layer of 75% Sc and 25% V", "family": "dipole layers between amorphous silica and largely crystalline hafnia", "design": {"dopant": "V", "codopant": "Sc", "share": 75}, "added_cations_1e14_per_cm2": {"Sc": 5.44, "V": 1.81}, "method": "Learned potentials made this structure. NEP89 quenched the two films, and PET-MAD relaxed them, and then, with every mass set to 25 u, melted the middle of the stack at 5000 K, held it at 3200 K for 4.5 ps, cooled it to 1400 K in 9 ps and then to 100 K, and relaxed it. r²SCAN at 500 eV (PAW, Γ point, dipole correction) then relaxed it for up to 12 steps, towards 0.12 eV/Å. Atoms tagged 0 stayed where the potentials put them, and those tagged 2 moved as one body. The undoped stacks' and crystalline oxides' values were calculated beforehand in the DFT code, with the same PAW files. A threshold shift is the vacuum step of a blank, which is the same stack with a layer of HfO₂, less this stack's.", "check_against_measurements": "This method missed its check: for six elements, differences between mean shifts were 0.32 V off, where 0.25 was allowed and predicting no change gives 0.44. That supports a large change's direction, and not its size. The other quantities are unchecked. Measured with Sc alone, in other stacks: −0.05 V for a whole film of its oxide, with fixed charge taken out (Adachi et al., ECS Transactions 11(4), 157, 2007). No measured shift was compared for V.", "limits": "There is no silicon channel, gate metal or fixed charge, and the layer was put at the interface by hand. The potentials have no explicit long-range electrostatics. PET-MAD's energies favour large dipoles more than r²SCAN's do, so it probably exaggerates differences between layers. The slab's free faces can set its gap. The melt's height is fixed by an assumed volume for each oxide, which the added thickness mostly repeats.", "note": "This is one small glass. Its step scatters from glass to glass by 0.6 to 1.2 V, depending on the layer, so only the mean of many is a prediction. A state's shares are as the DFT code divides it among the atoms, and another division would give other shares.", "zero_of_the_shifts": "The blank only adds HfO₂ to HfO₂, which should shift nothing, yet its vacuum step lies 0.26 ± 0.05 V from that of the stack with no layer, for an unknown cause. So the zero of these shifts is unsure by about that much, and those from the blank were mostly more negative than the measured ones. This layer's mean shift is negative from the blank and positive from the stack with no layer, so the calculation doesn't show which way it moves a threshold.", "threshold_shift_of_all_cells_V": {"mean": -0.195, "standard_error": 0.083, "cells": 126, "mean_from_the_stack_with_no_layer": 0.074}, "r2SCAN": {"vacuum_step_hafnia_less_silica_eV": -1.712, "slab_gap_eV": 2.669, "highest_filled_state_shares": {"O": 0.95, "Si": 0.03, "Hf": 0.0, "Sc": 0.02, "V": 0.0}, "lowest_empty_state_shares": {"O": 0.27, "Si": 0.01, "Hf": 0.02, "Sc": 0.01, "V": 0.69}, "threshold_shift_V": 0.435, "largest_force_left_eV_per_angstrom": 0.088, "dopants": {"Sc": {"effective_coordination_number": 4.29, "oxygen_bond_angstrom": 2.03, "share_of_its_oxygens_on_Si": 0.41, "share_of_its_oxygens_on_Hf": 0.64}, "V": {"effective_coordination_number": 4.23, "oxygen_bond_angstrom": 1.76, "share_of_its_oxygens_on_Si": 0.1, "share_of_its_oxygens_on_Hf": 0.9}}, "Si_O_Si_bridges": 40, "oxygens_on_one_Si": 16, "O_O_bonds": 0}, "structure_from_the_learned_potentials": {"cell_angstrom": [10.5, 10.5, 29.0], "elements": "O O O O O O Si O Si Si Si O O O O O Si Si Si O O O O O O Si Si Si O O O Si O O O O Si O O O O Si O O O O Si Si O O Si Si O O Si O O O O O Si Si Si Si O O O Si O O O Si O O Hf O O Hf Hf Hf O O O Hf O O O O Hf O O O Hf O O Hf O O O O Hf O Hf O O Hf O O O O O O Hf Hf Hf O Hf Hf O O O Hf Hf O Hf O O O Hf O Hf O O O O O O O O Hf Hf O O Hf O Sc O O Sc O Sc O Sc O O O O O O Sc O V O V Sc O", "tags": "0100011001001011101011011001110111101000011011110111000011000001101010102222111211211221221221212221112212222111221111111222111212112121212222111111111111111111111111", "positions_angstrom": [[2.609, 7.785, 8.177], [7.995, 6.493, 13.964], [5.663, 5.964, 8.393], [4.306, 8.141, 6.228], [8.296, 1.01, 6.065], [9.436, 6.008, 11.782], [9.992, 4.503, 11.577], [8.242, 5.737, 7.388], [5.286, 4.387, 8.327], [0.656, 3.041, 13.913], [10.488, 8.053, 6.342], [6.395, 3.799, 7.318], [4.11, 2.577, 11.887], [2.153, 3.563, 5.608], [5.405, 3.906, 9.838], [1.238, 9.772, 9.335], [3.571, 6.497, 19.176], [8.825, 5.439, 5.902], [1.278, 8.162, 9.013], [3.838, 4.085, 7.665], [4.73, 1.119, 9.964], [1.767, 6.895, 12.991], [0.274, 1.742, 5.898], [8.764, 3.432, 11.76], [5.038, 10.016, 12.284], [6.728, 1.001, 6.395], [0.624, 3.317, 6.142], [3.484, 9.638, 12.188], [7.837, 7.352, 9.524], [9.331, 9.7, 10.26], [6.477, 1.127, 8.023], [5.744, 0.208, 9.127], [1.167, 4.45, 17.849], [6.801, 9.878, 10.04], [7.592, 1.246, 12.924], [6.797, 8.0, 7.412], [0.874, 3.076, 9.302], [1.538, 8.068, 5.824], [9.853, 0.628, 8.093], [2.889, 5.972, 6.153], [6.051, 10.086, 5.971], [2.327, 6.974, 11.481], [0.173, 1.721, 10.012], [4.785, 4.361, 5.248], [2.707, 0.42, 11.439], [2.436, 2.639, 9.72], [3.392, 1.711, 10.692], [10.406, 0.182, 9.507], [9.567, 6.902, 5.604], [0.232, 4.301, 10.156], [7.958, 8.777, 10.339], [8.788, 7.161, 12.722], [9.976, 4.324, 5.572], [4.895, 9.647, 8.293], [7.15, 6.618, 8.206], [6.222, 2.207, 5.411], [4.646, 1.23, 14.447], [3.103, 5.652, 11.061], [7.487, 4.775, 5.139], [0.604, 3.731, 7.697], [3.409, 4.463, 6.131], [5.507, 8.925, 6.974], [6.265, 3.812, 5.697], [8.471, 2.578, 13.117], [1.149, 7.313, 10.373], [0.049, 7.833, 7.994], [0.561, 4.135, 12.744], [2.859, 7.511, 6.593], [9.909, 1.942, 13.675], [9.984, 9.557, 5.993], [7.909, 8.246, 11.881], [9.77, 0.587, 6.486], [8.852, 3.756, 21.847], [1.859, 9.007, 21.854], [7.102, 10.421, 22.332], [3.602, 1.361, 23.861], [0.059, 2.355, 20.036], [6.662, 4.996, 14.682], [1.752, 3.547, 19.742], [5.354, 2.508, 23.435], [0.7, 9.919, 14.828], [8.88, 5.057, 18.245], [3.607, 9.052, 23.812], [1.785, 8.718, 19.789], [7.933, 3.574, 14.248], [1.855, 6.286, 22.044], [7.105, 6.612, 23.856], [7.092, 7.612, 19.805], [7.103, 5.171, 22.331], [1.854, 3.758, 21.85], [0.157, 7.002, 16.133], [5.357, 3.754, 21.848], [3.603, 10.42, 22.336], [5.487, 3.456, 15.642], [8.853, 9.005, 21.85], [7.016, 6.075, 18.362], [0.105, 6.612, 23.858], [5.352, 1.034, 22.046], [7.104, 1.362, 23.857], [8.722, 7.553, 17.893], [5.353, 8.704, 19.805], [0.167, 4.939, 20.181], [8.853, 2.509, 23.432], [3.605, 3.803, 23.806], [5.693, 4.596, 18.12], [1.856, 7.756, 23.436], [1.854, 1.035, 22.046], [0.103, 1.363, 23.859], [3.606, 6.61, 23.857], [7.01, 6.237, 16.304], [3.581, 0.93, 16.525], [3.524, 5.043, 19.937], [0.104, 10.422, 22.335], [3.604, 5.171, 22.33], [8.806, 8.794, 19.639], [8.302, 9.375, 15.385], [5.492, 3.451, 19.616], [0.07, 6.291, 18.071], [7.144, 4.839, 20.207], [7.317, 2.345, 19.474], [0.401, 3.832, 15.324], [5.355, 7.758, 23.432], [1.854, 2.508, 23.434], [0.103, 9.053, 23.81], [3.508, 0.884, 18.593], [4.969, 7.005, 18.498], [1.848, 10.028, 18.296], [8.854, 1.032, 22.044], [2.419, 0.597, 14.905], [5.352, 9.006, 21.847], [6.962, 0.702, 18.333], [7.052, 10.119, 20.166], [5.355, 6.283, 22.042], [3.597, 10.144, 20.224], [7.101, 9.054, 23.807], [1.809, 2.142, 18.249], [7.104, 3.805, 23.808], [6.758, 1.111, 16.251], [0.101, 3.804, 23.805], [0.104, 5.172, 22.332], [8.854, 7.758, 23.435], [8.855, 6.284, 22.044], [0.101, 10.056, 20.24], [8.97, 3.651, 19.716], [2.863, 9.47, 13.704], [8.609, 7.527, 15.818], [3.614, 2.482, 19.918], [8.831, 10.356, 18.29], [4.585, 4.535, 11.508], [5.538, 5.088, 13.148], [9.339, 10.159, 14.084], [5.302, 9.981, 18.27], [0.173, 0.788, 18.645], [2.018, 2.213, 13.873], [0.049, 7.639, 19.62], [2.18, 6.919, 18.429], [3.308, 8.284, 11.355], [9.639, 2.574, 17.679], [3.548, 7.655, 20.34], [5.573, 1.259, 12.709], [5.225, 2.002, 18.036], [5.256, 1.843, 16.02], [0.914, 1.461, 16.174], [0.575, 2.971, 16.876], [1.128, 7.954, 14.452], [9.852, 8.156, 13.486]]}, "structure_after_r2SCAN": {"cell_angstrom": [10.5, 10.5, 29.0], "elements": "O O O O O O Si O Si Si Si O O O O O Si Si Si O O O O O O Si Si Si O O O Si O O O O Si O O O O Si O O O O Si Si O O Si Si O O Si O O O O O Si Si Si Si O O O Si O O O Si O O Hf O O Hf Hf Hf O O O Hf O O O O Hf O O O Hf O O Hf O O O O Hf O Hf O O Hf O O O O O O Hf Hf Hf O Hf Hf O O O Hf Hf O Hf O O O Hf O Hf O O O O O O O O Hf Hf O O Hf O Sc O O Sc O Sc O Sc O O O O O O Sc O V O V Sc O", "tags": "0100011001001011101011011001110111101000011011110111000011000001101010102222111211211221221221212221112212222111221111111222111212112121212222111111111111111111111111", "positions_angstrom": [[2.609, 7.785, 8.177], [8.041, 6.66, 13.966], [5.663, 5.964, 8.393], [4.306, 8.141, 6.228], [8.296, 1.01, 6.065], [9.442, 6.219, 11.737], [9.948, 4.699, 11.517], [8.242, 5.737, 7.388], [5.286, 4.387, 8.327], [0.642, 3.338, 13.868], [10.488, 8.053, 6.342], [6.395, 3.799, 7.318], [4.158, 2.674, 11.87], [2.153, 3.563, 5.608], [5.385, 3.93, 9.845], [1.228, 9.799, 9.336], [3.426, 6.986, 19.134], [8.825, 5.439, 5.902], [1.278, 8.187, 9.009], [3.838, 4.085, 7.665], [4.655, 1.153, 9.92], [1.679, 7.09, 13.05], [0.274, 1.742, 5.898], [8.689, 3.68, 11.779], [5.004, 10.156, 12.378], [6.728, 1.001, 6.395], [0.624, 3.317, 6.142], [3.441, 9.8, 12.282], [7.815, 7.387, 9.521], [9.304, 9.737, 10.261], [6.477, 1.127, 8.023], [5.704, 0.24, 9.123], [1.036, 4.901, 17.795], [6.763, 9.936, 10.051], [7.633, 1.438, 12.925], [6.797, 8.0, 7.412], [0.83, 3.126, 9.31], [1.538, 8.068, 5.824], [9.853, 0.628, 8.093], [2.889, 5.972, 6.153], [6.051, 10.086, 5.971], [2.297, 7.118, 11.565], [0.146, 1.757, 10.017], [4.785, 4.361, 5.248], [2.675, 0.564, 11.505], [2.394, 2.749, 9.778], [3.381, 1.813, 10.706], [10.394, 0.209, 9.513], [9.567, 6.902, 5.604], [0.139, 4.375, 10.096], [7.915, 8.826, 10.321], [8.784, 7.346, 12.704], [9.976, 4.324, 5.572], [4.895, 9.647, 8.293], [7.15, 6.618, 8.206], [6.222, 2.207, 5.411], [4.595, 1.519, 14.43], [3.094, 5.793, 11.177], [7.487, 4.775, 5.139], [0.604, 3.731, 7.697], [3.409, 4.463, 6.131], [5.507, 8.925, 6.974], [6.265, 3.812, 5.697], [8.426, 2.831, 13.141], [1.166, 7.384, 10.395], [0.049, 7.833, 7.994], [0.56, 4.359, 12.642], [2.859, 7.511, 6.593], [9.878, 2.258, 13.695], [9.984, 9.557, 5.993], [7.804, 8.331, 11.863], [9.77, 0.587, 6.486], [8.713, 4.247, 21.788], [1.72, 9.498, 21.795], [6.963, 10.912, 22.274], [3.463, 1.852, 23.802], [-0.073, 2.838, 19.965], [6.596, 5.282, 14.666], [1.617, 4.024, 19.682], [5.215, 2.999, 23.376], [0.575, 10.256, 14.778], [8.735, 5.507, 18.188], [3.469, 9.543, 23.753], [1.642, 9.198, 19.736], [7.789, 3.768, 14.267], [1.716, 6.776, 21.986], [6.966, 7.103, 23.798], [6.952, 8.094, 19.744], [6.965, 5.662, 22.272], [1.716, 4.248, 21.791], [0.033, 7.401, 16.113], [5.218, 4.245, 21.789], [3.464, 10.911, 22.277], [5.302, 3.85, 15.602], [8.715, 9.496, 21.792], [6.869, 6.54, 18.306], [-0.033, 7.102, 23.8], [5.214, 1.524, 21.988], [6.966, 1.853, 23.798], [8.587, 8.004, 17.841], [5.214, 9.182, 19.75], [0.033, 5.43, 20.119], [8.714, 3.0, 23.373], [3.466, 4.294, 23.747], [5.531, 5.067, 18.074], [1.717, 8.247, 23.378], [1.716, 1.526, 21.987], [-0.035, 1.854, 23.8], [3.467, 7.101, 23.798], [6.87, 6.622, 16.244], [3.465, 1.395, 16.494], [3.376, 5.538, 19.897], [-0.035, 10.913, 22.276], [3.466, 5.662, 22.272], [8.67, 9.265, 19.57], [8.15, 9.708, 15.254], [5.366, 3.921, 19.567], [-0.076, 6.737, 18.05], [7.004, 5.324, 20.147], [7.207, 2.826, 19.427], [0.424, 4.212, 15.233], [5.216, 8.248, 23.374], [1.715, 2.999, 23.376], [-0.036, 9.544, 23.751], [3.387, 1.369, 18.555], [4.822, 7.492, 18.453], [1.726, 10.5, 18.235], [8.715, 1.523, 21.985], [2.29, 0.891, 14.915], [5.214, 9.496, 21.789], [6.837, 1.175, 18.293], [6.912, 10.601, 20.113], [5.216, 6.774, 21.983], [3.463, 10.624, 20.17], [6.963, 9.545, 23.748], [1.692, 2.615, 18.189], [6.965, 4.296, 23.75], [6.65, 1.552, 16.237], [-0.038, 4.295, 23.747], [-0.035, 5.663, 22.273], [8.716, 8.248, 23.377], [8.716, 6.775, 21.986], [-0.029, 10.542, 20.171], [8.838, 4.117, 19.664], [2.802, 9.697, 13.797], [8.484, 7.884, 15.752], [3.475, 2.967, 19.879], [8.7, 10.822, 18.221], [4.588, 4.664, 11.505], [5.55, 5.343, 13.088], [9.231, 10.467, 13.977], [5.177, 10.45, 18.215], [0.041, 1.244, 18.541], [1.986, 2.478, 13.834], [-0.098, 8.122, 19.578], [2.032, 7.404, 18.397], [3.263, 8.438, 11.463], [9.531, 3.05, 17.588], [3.409, 8.135, 20.305], [5.589, 1.395, 12.732], [5.114, 2.46, 18.02], [5.123, 2.228, 15.97], [0.804, 1.838, 16.155], [0.494, 3.4, 16.82], [1.048, 8.267, 14.44], [9.783, 8.438, 13.423]]}, "run_times": ["melt and quench of 2 cells with the learned potential PET-MAD, 64 runs (166 atoms): 2,687 to 6,491 s each on 4 vCPUs (AMD EPYC, Intel Xeon).", "r²SCAN relaxation, 128 runs (166 atoms): 112 to 1,077 s each on 16 vCPUs (AMD EPYC, Intel Xeon).", "HSE06 single point, 4 runs (166 atoms): 555 to 1,062 s each on 16 vCPUs (AMD EPYC, Intel Xeon)."]}